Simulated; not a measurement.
{"formula": "Pt3Au", "space_group": "R-3m", "property": "optical response and colour of a metal", "method": {"name": "r²SCAN", "program": "dft", "known_error": "In our tests on 21 metals, its reflectance near 633 nm missed the measured one by 4 percentage points in the median, but by 19 to 28 in copper, TiN and AuAl₂, and in an earlier test by 38 in VN."}, "notes": ["The spectrum is that of independent particles, without local fields or spin–orbit coupling. The free electrons' damping isn't calculated, but taken as 0.1 eV. The transitions between bands are smeared by 0.1 eV, and their lifetimes, which would smooth peaks and dips, are left out.", "A reflectance is a flat surface's at normal incidence, and the colour is that of its mirror reflection in daylight. They and ε are means over polarisations. The film is free-standing and has that mean ε, and the sunlight is AM1.5G. The sphere is far smaller than the wavelength, and a value for a range is a mean over photon energy.", "r²SCAN puts the filled d bands of Au too high, so any transitions from them begin too low, in a true metal by some tenths of an eV.", "The lowest plasmon is taken as the first energy at which ε₁ rises through zero with an ε₂ under 2, or under 5 if that zero is sharp."], "values": {"unscreened_plasma_energy_of_free_electrons_eV": 6.9, "least_unscreened_plasma_energy_over_polarisations_eV": 5.7, "polarisation_of_plasmon_and_onset": "across c", "lowest_plasmon_eV": null, "interband_onset_eV": null, "reflectance_percent": {"450 nm": 67, "550 nm": 71, "633 nm": 74, "650 nm": 74}, "permittivity_at_633_nm": {"ε1": -19, "ε2": 21}, "interband_ε2": {"0.5 eV": 125, "0.75 eV": 72, "1 eV": 43, "1.25 eV": 31, "1.5 eV": 26, "2 eV": 20, "3 eV": 11, "5 eV": 4.5}, "plasmonic_quality_−ε1/ε2_at_633_nm": 0.88, "colour_CIELAB": {"L*": 88, "a*": 1, "b*": 3, "C*": 4}, "sunlight_absorbed_by_an_opaque_piece_percent": 23, "daylight_through_a_10_nm_film_percent": 20, "width_of_hyperbolic_range_eV": 0.0, "absorption_of_a_small_sphere_in_water_um2_per_um3": {"400 to 700 nm": 14, "700 to 1350 nm": 2.6}, "mean_interband_ε2_from_800_to_2500_nm": 53}, "structure": {"cell": {"a": 2.796, "c": 27.986}, "sites": [["Pt", "3a", 0, 0, 0], ["Pt", "6c", 0, 0, 0.2517], ["Au", "3b", 0, 0, 0.5]], "relaxed_in": "r²SCAN", "starting_structure": "a calculated one from the Alexandria database"}, "ground_state": {"method": "r²SCAN", "program": "dft", "energy_above_hull_meV_per_atom": 30, "magnetic_order": "none"}, "notes_on_the_results": {"notes": ["The free electrons' plasma energy is 6.90 eV (7.4 across c and 5.7 along c). The plasmon is given for light polarised across c, where the crystal conducts best. That polarisation's ε₁ first rises through zero at 5.87 eV, but with an ε₂ of 4.1 that is too damped to count as a plasmon. With such a loss a zero counts only if its width is under a fifth of its energy, and this one's width is 4.98 eV. That polarisation has no plasmon up to 24 eV.", "For light polarised across c, the ε₂ of the transitions between bands is already over 1 at 0.3 eV, the lowest energy that is looked at, so no onset is given.", "At 633 nm, depending on the polarisation, it reflects 75% across c and 72% along c, a contrast of 2 points by the unrounded values.", "Between 0.5 and 5 eV, a small sphere of it in water absorbs with its most prominent peak at 4.84 eV, where its cross-section for each volume is 100 μm² per μm³ and ε is −1.9 + 4.5i. The sphere's plasmon needs ε₁ near −3.5 and a small ε₂.", "From 5.65 eV to 5.86 eV, ε₁ is negative for one polarisation and positive for another. But to count as hyperbolic it has to be larger in size than ε₂ in both, and no such range is 0.05 eV wide. Within that stretch it comes nearest at 5.74 eV, where ε is −0.20 + 4.2i across c and 0.18 + 4.0i along c."]}, "run_times": {"this_property": ["r²SCAN single point with independent-particle optics (4 atoms, 1,024 k-points, 75 bands, k·p interpolation between the k-points): 87 s on 4 vCPUs (AMD EPYC)."]}}